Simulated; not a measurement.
{"formula": "Ba3IrO6", "space_group": "C2/m", "property": "electronic permittivity and Born charges", "method": {"name": "HSE06 perturbation theory, with the ions held, on the structure from r²SCAN, in its magnetic order", "program": "dft", "known_error": "In our tests of HSE06 on 15 magnetic insulators, beside four in which it gave no value or didn't finish, the electronic permittivity was typically 6% from the measured one, and no crystal's mean error was much over 10%, except in two compounds of Eu, whose values were 20 and 51% too high, but no tested crystal had a moment on a 4d or 5d metal."}, "notes": ["The indices and the reflectance, at normal incidence, hold well below the gap and above the vibrations, and the polarisability is by Clausius and Mossotti's relation. A single permittivity is a mean over directions, and the single index and the reflectance follow from the mean electronic permittivity. The principal indices are listed lowest first, and the birefringence is their spread.", "Tensors have x along a and y in the plane of a and b, and a Born tensor is that of the atom at its site's listed position, with a row for each direction of the field. An element's sites are numbered in the structure's order.", "The structure's stability wasn't tested in HSE06.", "The values leave out spin–orbit coupling.", "The remaining notes are on the crystal's structure and ground state.", "With spin–orbit coupling a gap in r²SCAN is usually too narrow, so it needn't be nearer the real one than the gap without.", "The magnetic orders were compared without spin–orbit coupling, which is strong on Ir, and can change which is lowest.", "r²SCAN can choose the wrong magnetic order, or give one to a crystal that really has none."], "caution": "Some of these results are doubtful; see the notes after them.", "values": {"electronic_permittivity": 4.78, "refractive_index": 2.19, "principal_refractive_indices": [2.16, 2.177, 2.218], "birefringence": 0.058, "reflectance_below_the_gap": 0.138, "electronic_polarisability_Å3_per_formula_unit": 22.4, "electronic_permittivity_tensor": [[4.84, 0, 0.12], [0, 4.74, 0], [0.12, 0, 4.75]], "born_charges_e": [{"site": "Ba1", "mean": 3.61, "tensor": [[3.43, 0, -0.56], [0, 3.38, 0], [0.56, 0, 4.01]]}, {"site": "Ba2", "mean": 2.72, "tensor": [[2.72, 0, 0.13], [0, 2.83, 0], [-0.17, 0, 2.63]]}, {"site": "Ir", "mean": 6.82, "tensor": [[7.13, 0, 0.04], [0, 6.83, 0], [0.38, 0, 6.49]]}, {"site": "O1", "mean": -2.64, "tensor": [[-2.86, 0, -1.43], [0, -1.58, 0], [-1.48, 0, -3.49]]}, {"site": "O2", "mean": -2.65, "tensor": [[-2.57, 1.09, 0.78], [1.07, -3.18, -0.88], [0.59, -0.77, -2.2]]}]}, "structure": {"cell": {"a": 10.491, "b": 6.074, "c": 6.325, "beta": 123.43}, "sites": [["Ba", "2a", 0, 0, 0], ["Ba", "4i", 0.2413, 0, 0.727], ["Ir", "2d", 0, 0.5, 0.5], ["O", "4i", 0.2924, 0, 0.2045], ["O", "8j", 0.054, 0.2756, 0.3451]], "relaxed_in": "r²SCAN", "starting_structure": "a calculated one from the Open Quantum Materials Database"}, "ground_state": {"method": "r²SCAN", "program": "dft", "energy_above_hull_meV_per_atom": 0, "magnetic_order": "antiferromagnetic"}, "notes_on_the_results": {"notes": ["Where the gap without exact exchange is narrow or closed, as it is here, HSE06's electronic permittivity can be far off.", "The remaining notes are on the crystal's structure and ground state.", "Without a U, the gap in r²SCAN of a compound with moments on an open d shell can be several times too narrow."]}, "run_times": {"this_property": ["HSE06 single point (20 atoms, 24 k-points, spin-polarised): 4.2 min on 16 vCPUs (AMD EPYC).", "HSE06 DFPT permittivity and Born charges with their ground state (20 atoms, 24 k-points, spin-polarised): 51 min on 16 vCPUs (Intel Xeon).", "Together these used 15 vCPU-hours."]}}